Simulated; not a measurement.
{"formula": "TmMgGa", "space_group": "P-62m", "property": "relaxed structure and formation energy", "method": {"name": "r²SCAN", "program": "our DFT code", "known_error": "On compounds of trivalent lanthanides with 4f in the core in our tests, it missed measured volumes by 1.5% and five formation enthalpies by 0.1 eV per atom on average. Its competing phases and elements may have used one too. Put on one zero, their energies agreed within 0.13 meV per atom in nine of ten, but about one magnetic run in fifty ended in another state."}, "notes": ["A learned potential took the relaxation's first steps, and DFT finished it. No distortion of lower symmetry was looked for, except any that an order of spins or orbitals brings, so the crystal may be unstable against one.", "The hull is built from a list of measured and predicted phases of these elements, in the same method. Most of those were relaxed by a learned potential and then loosely by DFT, which in a few left the potential's cell as it was.", "The states at the Fermi level are averaged over about 0.1 eV.", "A label such as Ga1 counts that element's sites, in the structure's order.", "Tm is calculated as trivalent, with its 4f electrons held in the core, so their moment and levels are left out. Its PAW file is pslibrary's, regenerated with an added f projector that was set by agreement with VASP.", "Holding 4f in the core leaves false steps in formation energy from one lanthanide to the next. The energy above the hull mostly cancels these steps. A frozen 4f shell overstates the lanthanides' contraction. In our r²SCAN tests against measured cells, insulators' volumes were typically 2% too large with Pr or Nd and 1 to 2% too small with Dy to Tm, against 0.5% too large with Y, La or Lu."], "structure": {"cell": {"a": 7.16, "c": 4.376}, "sites": [["Tm", "3f", 0.4279, 0, 0], ["Mg", "3g", 0.7565, 0, 0.5], ["Ga", "1a", 0, 0, 0], ["Ga", "2d", "1/3", "2/3", 0.5]], "relaxed_in": "r²SCAN", "before_relaxation": {"source": "a measured one from the Crystallography Open Database", "space_group": "P-62m", "cell": {"a": 7.185, "c": 4.379}, "sites": [["Tm", "3f", 0.4284, 0, 0], ["Mg", "3g", 0.7567, 0, 0.5], ["Ga", "1a", 0, 0, 0], ["Ga", "2d", "1/3", "2/3", 0.5]]}}, "values": {"formation_energy_eV_per_atom": -0.553, "energy_above_hull_meV_per_atom": 0, "band_gap_eV": 0.0, "states_at_fermi_level_per_eV_per_atom": 0.11, "unenhanced_sommerfeld_coefficient_mJ_per_K2_per_mol_of_atoms": 0.25, "density_g_per_cm3": 6.74, "volume_Å3_per_atom": 21.59, "magnetic_order_without_4f_moments": "none", "dimensions_of_bonding": 3, "is_polar": false, "nearest_neighbours_Å": {"Mg–Ga": 2.76, "Tm–Ga": 3.05}, "neighbours": {"Tm": "5 Ga (4 at 3.05 and 1 at 3.06 Å), 6 Mg (2 at 3.21 and 4 at 3.45 Å) and 4 Tm at 3.69 Å", "Mg": "4 Ga (2 at 2.76 and 2 at 2.80 Å), 2 Mg at 3.02 Å and 6 Tm (2 at 3.21 and 4 at 3.45 Å)", "Ga1": "6 Mg at 2.80 Å and 3 Tm at 3.06 Å", "Ga2": "3 Mg at 2.76 Å and 6 Tm at 3.05 Å"}, "lowest_mixture_of_other_formulas": [{"formula": "Tm2MgGa2", "space_group": "P4/mbm", "share_of_atoms": 0.833, "formation_energy_eV_per_atom": -0.618, "structure_is_by_analogy": true}, {"formula": "Mg", "share_of_atoms": 0.167}], "energy_above_that_mixture_meV_per_atom": -38}, "measured": ["Measured at an unlisted temperature: a = 7.185 Å and c = 4.379 Å (Zeitschrift für Naturforschung B 58, 827, 2003; COD 7222783). The relaxed volume is 0.8% smaller. In the measured cell, the relaxed fractional coordinates put every atom within 0.01 Å of its measured place.", "Measured: volume 21.75 Å³/atom (diffraction)."], "notes_on_the_results": {"notes": ["The formation energy is relative to hcp Tm (taken without spin, though weak 5d moments would lower it by about 25 meV per atom), hcp Mg and α-Ga.", "Learned potentials relaxed some other structures of this formula and put them higher, and DFT didn't calculate them. The nearest is in space group P6_3/mmc, and is estimated to lie about 75 meV per atom higher.", "The relaxed crystal is itself among the listed phases, one from the Materials Project, and the Materials Project or the COD lists a sample in its space group.", "No lower state came from starting with parallel spins.", "Its electrons could fill whole bands, but these overlap the next by at least 0.70 eV."]}, "run_times": {"relaxation_and_ground_state": ["Our DFT code, r²SCAN single point, 5 runs (9 atoms): from 9 s (200 k-points, light settings) to 21 s (200 k-points, spin-polarised, light settings) on 4 vCPUs (AMD EPYC), summing to 83 s.", "Our DFT code, r²SCAN relaxation (9 atoms, 243 k-points, 5 steps): 28 s on 4 vCPUs (AMD EPYC).", "Our DFT code, r²SCAN single point with band energies (9 atoms, 324 k-points, bands at 116 k-points): 13 s on 16 vCPUs (AMD EPYC).", "Together these used 11 vCPU-minutes."]}}